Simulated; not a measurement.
{"formula": "Na3Ni(AsO4)(CO3)", "space_group": "P2_1/m", "property": "band gap", "method": {"name": "HSE06, without phonons or spin–orbit coupling", "program": "dft", "known_error": "In our tests on 44 magnetic insulators of 3d metals, HSE06 missed the measured gap, mostly an edge of absorption, by 0.7 eV on average, and was usually too wide."}, "notes": ["Whether the gap is direct is judged in the zone of the magnetic cell, which is twice as large as the crystal's primitive cell and folds its bands.", "Excitations within a partly filled d shell can absorb light far below this gap.", "The remaining notes are on the crystal's structure and ground state.", "r²SCAN+U can choose the wrong magnetic order, or give one to a crystal that really has none."], "values": {"band_gap_eV": 5.21, "gap_type": "indirect, but nearly direct", "least_direct_gap_eV": 5.23, "sizes_of_the_largest_moments_within_atomic_spheres_μB": {"Ni": 1.72}}, "structure": {"cell": {"a": 5.14, "b": 6.73, "c": 8.983, "beta": 90.77}, "sites": [["Na", "2e", 0.2302, 0.25, 0.0802], ["Na", "4f", 0.2496, 0.5036, 0.7402], ["Ni", "2e", 0.7832, 0.25, 0.6581], ["C", "2e", 0.7207, 0.25, 0.9402], ["As", "2e", 0.2972, 0.25, 0.417], ["O", "2e", 0.1524, 0.25, 0.5831], ["O", "2e", 0.5146, 0.25, 0.857], ["O", "2e", 0.6241, 0.25, 0.4483], ["O", "2e", 0.7058, 0.25, 0.0825], ["O", "2e", 0.9445, 0.25, 0.8765], ["O", "4f", 0.2195, 0.0534, 0.3072]], "relaxed_in": "r²SCAN+U (U = 2.4 eV on Ni)", "starting_structure": "a calculated one from the Materials Project"}, "ground_state": {"method": "r²SCAN+U", "program": "dft", "energy_above_hull_meV_per_atom": 0, "band_gap_eV": 4.03, "magnetic_order": "antiferromagnetic"}, "run_times": {"this_property": ["HSE06 single point with band energies (52 atoms, 12 k-points, bands at 6 k-points, spin-polarised): 81 s on 32 vCPUs (Intel Xeon)."]}}